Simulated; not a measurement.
{"formula": "Y3CuGeS7", "space_group": "P6_3", "property": "point defect", "of": {"defect": "F on S's site", "site": ["S", "6c", 0.1013, 0.2581, 0.5462]}, "method": {"name": "HSE06 supercell at one k-point, with the atoms held where r²SCAN left them after a search in PBEsol, and corrected for its size", "program": "VASP 6.6.1, with our DFT code for the band gap and the permittivities, and pydefect 0.10.1 for the correction"}, "notes": ["Charges from +1 to −1 were calculated, in a supercell of 48 atoms whose images lie 9.8 Å apart. There, at one mean-value k-point, away from Γ, VASP relaxed twelve defect structures with PBEsol, and then, with r²SCAN, the best at each charge that the defect held. A relaxation stops, often at its first step in the second functional, once it is predicted to gain under 4 meV more in the first or 8 meV in the second, and that gain is counted. One that runs out of steps may have up to 50 meV left. The size correction (after Kumagai and Oba) uses a static permittivity of 14.6 to 16.4 by axis. Of three sites it is on the one that is lowest at a charge of +1, by 0.05 and 0.46 eV in PBEsol. Its other charges were started only there, and on another site its levels may differ.", "Only the nearest neighbours are listed, so longer bonds may be left out.", "The remaining notes are on the crystal's structure and ground state.", "r²SCAN puts Cu's and Ag's filled d levels too high, so such a compound's gap is typically 0.6 to 1.1 eV too narrow, and can close."], "caution": "Some of these results are doubtful; see the notes after them.", "structure": {"cell": {"a": 9.844, "c": 5.855}, "sites": [["Y", "6c", 0.1359, 0.3582, 0], ["Cu", "2a", 0, 0, 0.0673], ["Ge", "2b", "1/3", "2/3", 0.4185], ["S", "2b", "1/3", "2/3", 0.7929], ["S", "6c", 0.0987, 0.577, 0.2593], ["S", "6c", 0.1013, 0.2581, 0.5462]], "relaxed_in": "r²SCAN", "starting_structure": "a calculated one from the Materials Project"}, "values": {"host_band_gap_eV": 2.86, "stable_charges": [1, -1], "transition_levels": [{"charges": "+1/-1", "above_valence_band_eV": 2.26, "below_conduction_band_eV": 0.6}]}, "ground_state": {"method": "r²SCAN", "program": "our DFT code", "energy_above_hull_meV_per_atom": 0, "magnetic_order": "none"}, "notes_on_the_results": {"notes": ["VASP then ran HSE06 on four of the defect's structures and on the perfect cell, with the atoms held. Those are the states that were stable in r²SCAN or might become so, and the hybrid hasn't tested any other charge. The valence-band top is the perfect cell's highest level, moved by r²SCAN's step from its k-point to the true top, and the gap of 2.9 eV is HSE06's by our DFT code.", "As the Fermi level rises through the gap, the defect's charge goes from +1 to −1. (+1/−1) lies 2.26 eV above the valence-band top and 0.60 eV below the conduction-band bottom. It takes more than one electron at once (negative U), and there the charge 0 lies 0.20 eV higher.", "Counting from the valence-band top, the study from r²SCAN's energies, in the same gap, has (+1/−1) at 2.25 eV.", "At a charge of +1, it has 2 Y at 2.23 to 2.26 Å, where S had 1 Cu at 2.22 Å and 3 Y at 2.74 to 2.80 Å (of which 1 Y is now 3.75 Å away and 1 Cu is now 2.75 Å away), and lies 0.8 Å off the site. At a charge of −1, it has 2 Y at 2.20 to 2.24 Å and 1 Cu at 2.66 Å, where S had 1 Cu at 2.22 Å and 3 Y at 2.74 to 2.80 Å (of which 1 Y is now 3.87 Å away), and lies 0.9 Å off the site, and one S atom has moved 0.8 Å towards the defect's site.", "HSE06 often makes so wide a gap too narrow, by a few tenths of an eV or, in the widest, by over 2 eV, so levels may lie further from one edge or both than is given, and one just inside the true gap may be missed."], "on_the_method": {"known_error": "Twenty donors' levels were 0.13 eV from measured ones on average, but the eight deeper than 0.1 eV were 0.3 off and the worst 1.2."}}, "run_times": {"this_property": ["Our DFT code, r²SCAN single point (24 atoms, 36 k-points): 18 s on 4 vCPUs (AMD EPYC).", "Our DFT code, HSE06 single point with band energies (24 atoms, 36 k-points, bands at 3 k-points): 3.8 min on 16 vCPUs (AMD EPYC).", "Our DFT code, r²SCAN single point with band energies (24 atoms, 45 k-points, bands at 4 k-points): 28 s on 4 vCPUs (AMD EPYC).", "Our DFT code, r²SCAN DFPT Γ-point phonons, permittivity and Born charges with their ground state (24 atoms, 45 k-points, further k-points of its own for the field's response): 2.0 min on 16 vCPUs (AMD EPYC).", "pydefect, finite-size charge corrections, 18 runs: 2 to 4 s each on 4 vCPUs, summing to 47 s.", "Its runs, timed or not, include those on the perfect crystal, and the semilocal search for the defect's structures."]}}